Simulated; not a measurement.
{"film": "amorphous In–Zn oxide (In:Zn = 5:1)", "defect": "one added H", "method": "Plane-wave PAW DFT in VASP 6.6.1, with the potentials In_d, Ga_d_GW, Zn, O and H, at 450 eV, in a periodic amorphous cell of about 72 metal atoms, made self-consistent at the one k-point (¼, ¼, ¼). Each run begins with a rough one in PBEsol, which in a charged cell gives a BRMIX warning, as it starts from neutral atoms. Every run is a single point at a structure that r²SCAN relaxed in our DFT code, in a cell that a learned potential had quenched. A defect's structure is a minimum from a search about one site. It needn't be the lowest there, nor its charge the stable one. The cell has one defect for about 100 O, and a uniform background cancels any charge. Its O are matched to the perfect film's by the least movement, which also names any vacant site, and a distance from the defect is from the nearest of that site and its H. r²SCAN and LAK are meta-GGAs, and HSE06 is a screened hybrid. A shift is a core electron's binding energy, as XPS sees it, less its element's mean in the perfect cell. An initial-state shift has no hole, and is that of the depth of r²SCAN's 1s level, for the metals too. A shift with the hole comes from the cost in total energy of taking an electron from one atom's O 1s, In 3d, Ga 2p or Zn 2p shell and out of the cell, while the valence electrons relax, without spin, and the atoms and the other core electrons are held. That cost less the 1s level's depth is set against its mean over eight O, or two atoms of that metal, drawn at random from the perfect cell, and the difference is added to the initial-state shift. A defect's cell is aligned with the perfect one on the levels of the half of the atoms that lie furthest from the defect. The atoms described are any hydroxyl's O, the nearest metal to any H on metal and, where electrons are trapped, the nearby metal or pair of metals whose spheres gain most s electrons in r²SCAN. Beside an H, those must also match the metals that hold the electrons in our DFT code. If that leaves no O or no metal, the most changed one is added, which is that within 4 Å whose 1s level the defect moves most, up or down. In, Ga and Zn count as bonded to O within 2.65, 2.35 and 2.5 Å, and to H within 2.45, 2.2 and 2.25, and H to O within 1.3.", "film's_making": "The film is modelled by 7 cubic, periodic and stoichiometric cells of 174 atoms, with no surface and no hydrogen of their own. A learned potential cooled each from a melt, at 30 K/ps from 1,900 to 700 K, at no pressure. Most compositions were cooled more slowly, but those like this one then tend to crystallise. 1 more of this film's cells was dropped for beginning to crystallise. r²SCAN relaxed the cells to zero pressure, though a cube keeps a shear stress of about 1 GPa, and aged them: it put a vacancy (neutral, and +2) or a proton at each O, or a hydride beside each metal atom, relaxed, undid that and relaxed again, and kept any form that was over 0.04 eV lower with no O–O or metal–metal bond. A wider search can still find lower ones. A sputtered or ALD film isn't made so, and its structure may differ.", "known_errors": "An initial-state shift can have the wrong sign beside a defect: in our first 450 or so defects, r²SCAN's hole added 0.4 to 1.0 eV at a hydroxyl, and took 0.3 to 1.0 eV from a metal with trapped electrons, 0.2 ± 0.1 from a hydride's metal and 0.1 ± 0.2 from an O beside a vacancy. Beside a charged defect that was alone, with no free carriers, the shifts would be roughly 0.2 eV higher for each positive charge and lower for each negative one, which can be 100% of them, and that isn't added. The few drawn atoms leave the zero of the shifts with a hole unsure by about 0.04 eV, or 8% of a shift of 0.5 eV. In five defects' cells, a cutoff of 600 eV or four k-points moved r²SCAN's shifts by at most 0.01 eV, or 2% of their mean size. Between gases, such shifts were within about 5% of those of PySCF with all electrons, though each metal had only two or three gases. No larger cell was tried, and no second code has repeated a film.", "lab_check": "Against hydroxyls' measured O 1s shifts in eight crystalline hydroxides and oxyhydroxides, r²SCAN's were 14% (0.16 eV) off on average, mostly too small, which passes our bar of 25%. LAK's and HSE06's were 12% off. In amorphous InGaZnO₄, ZnGa₂O₄ and ZnAl₂O₄, seven separations of O 1s from a metal's line, less the same in that metal's own oxide, were 92% (0.23 eV) off in r²SCAN, which misses that bar, though the sources themselves scatter by 0.1 to 0.3 eV. The shifts of metal–metal bonds in GaSe and InSe had the right sign and were 33% too small, but are too few for a test. No shift at a vacancy or a hydride was checked.", "series": "XPS shifts: added H atoms in amorphous In–Zn oxide (In:Zn = 5:1)", "cell": {"name": "cell 5, site 153", "atoms_with_no_defect": "In60 Zn12 O102", "side_Å": 13.24, "film's_density_g/cm³": 6.63}, "charge": "−1", "hydrogen_is": "a hydroxyl", "atoms_within_4_Å_of_the_defect_or_described_below,_by_their_numbers_in_this_cell,_xyz_in_Å": "H 174: 0.00 0.00 0.00; O 153: -0.10 -0.44 -0.89; O 126: -0.36 0.81 1.38; In 42: -2.36 -0.13 -1.07; O 109: 1.63 -1.69 1.45; In 18: -1.02 2.55 0.55; In 44: 1.25 -2.45 -0.54; In 29: 0.53 0.88 -2.63; In 53: 1.58 0.26 2.34; In 45: -1.74 -0.30 2.48; In 1: 2.77 1.30 0.01; O 144: -2.42 2.00 -0.90; O 128: 0.09 2.78 -1.76; O 173: 2.59 0.86 -2.04; O 103: -3.34 0.11 0.91; O 129: -1.47 0.06 -3.15; O 89: 0.15 -0.73 3.54; O 170: -2.98 -2.07 -0.58; O 159: -0.15 -3.64 0.59; O 84: -1.92 -2.29 2.26; O 95: 0.15 -2.95 -2.35; O 157: 3.20 -1.78 -1.11", "about_this_form": ["In r²SCAN this form's highest filled level lies over the conduction edge or within 0.3 eV of it, so in a larger cell the band may take its electrons.", "Its H is bonded as at charge +1, and metals nearby trap the two further electrons. Except in Ga-rich films with no In, such forms nearly always lie over their site's form at +1 in HSE06, even with the Fermi level at the conduction edge.", "The film doesn't go back once this defect is undone, so its changes include a lasting rearrangement."], "atoms": [{"line": "O 1s of atom 153", "is": "a hydroxyl's O", "neighbours_(and_how_many_O_each_metal_has)": "In at 2.28 Å (6 O), In at 2.29 Å (6 O), In at 2.45 Å (6 O); H at 0.996 Å", "from_the_defect_Å": 1.0, "in_the_perfect_film": "In at 2.16 Å (6 O), In at 2.16 Å (6 O), In at 2.18 Å (6 O)", "moved_from_there_Å": 0.05, "initial-state_shift_in_r²SCAN_eV": 0.68, "of_which_the_change_from_the_perfect_film_eV": 1.09, "shift_with_the_hole_eV": {"r²SCAN": 1.15, "LAK": 1.3, "HSE06": 1.13}}, {"line": "In 3d of atom 1", "is": "a metal with a share of the trapped electrons", "neighbours": "O at 2.10, 2.17 and 2.21 Å; nearest metal In at 2.82 Å", "from_the_defect_Å": 3.06, "in_the_perfect_film": "O at 2.06, 2.09, 2.12 and 2.14 Å; nearest metal In at 3.24 Å", "moved_from_there_Å": 1.29, "s_electrons_gained_in_r²SCAN": 0.21, "initial-state_shift_in_r²SCAN_eV": 0.39, "of_which_the_change_from_the_perfect_film_eV": -0.32, "shift_with_the_hole_eV": {"r²SCAN": -0.29, "LAK": -0.33, "HSE06": -0.34}}], "other_atoms_within_4_Å": {"columns": "the atom (and its neighbours), its distance from the defect in Å, its initial-state shift in r²SCAN, and the change in that from the perfect film, in eV", "rows": ["O 126 (In3) 1.64 0.07 0.25", "In 42 (6 O) 2.60 0.45 0.19", "O 109 (In3Zn) 2.76 -0.48 -0.80", "In 18 (5 O) 2.80 -0.04 0.08", "In 44 (6 O) 2.80 -0.32 -0.45", "In 29 (6 O) 2.83 0.05 0.32", "In 53 (5 O) 2.83 -0.08 0.01", "In 45 (5 O) 3.05 -0.25 0.08", "O 144 (In4) 3.26 0.37 0.12", "O 128 (In3Zn) 3.29 0.50 0.11", "O 173 (In4) 3.41 0.09 0.08", "O 103 (In3Zn) 3.46 -0.27 -0.03", "O 129 (In4) 3.48 0.38 0.09", "O 89 (In4) 3.62 -0.32 -0.34", "O 170 (In3Zn) 3.68 -0.01 -0.15", "O 159 (In3) 3.69 -0.75 -0.42", "O 84 (In3) 3.74 -0.62 -0.04", "O 95 (In3) 3.78 -0.23 -0.01", "O 157 (In3, was In4) 3.82 -0.69 -0.87"]}, "initial-state_shifts_in_r²SCAN_of_the_cell's_101_O_other_than_a_hydroxyl's": {"mean_change_from_the_perfect_film_of_the_13_within_4_Å_eV": -0.16, "greatest_eV": {"here": 0.63, "at_the_same_sites_in_the_perfect_film": 0.92}, "number_over_+0.8_eV": {"here": 0, "at_the_same_sites_in_the_perfect_film": 1}}, "rough_addition_to_the_shifts_beside_the_defect_if_it_were_alone,_with_no_background_or_free_carriers,_as_a_point_charge_in_the_film's_calculated_static_permittivity_eV": -0.17, "mean_seconds_for_one_hole_on_16_vCPUs,_with_the_last_two_starting_from_r²SCAN's_orbitals": {"the start in PBEsol": 253, "r²SCAN": 436, "LAK": 520, "HSE06": 2734}, "run_times": ["r²SCAN ground state, with core levels and field gradients, in VASP, 2 runs (174 to 175 atoms): 411 to 475 s each on 16 vCPUs (AMD EPYC).", "single points with a core hole in r²SCAN, then LAK, then HSE06, in VASP, 2 runs (175 atoms): 3,448 to 4,442 s each on 16 vCPUs (AMD EPYC).", "LAK ground state, with core levels and field gradients, in VASP (175 atoms): 859 s on 16 vCPUs (AMD EPYC).", "HSE06 ground state, with core levels and field gradients, in VASP (175 atoms): 3,211 s on 16 vCPUs (AMD EPYC)."]}